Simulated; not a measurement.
{"defect": "a vacancy of O", "place": "5.3 Å from the electrode's outer plane at interface 2, in the amorphous Al₂O₃", "stack": "amorphous Al₂O₃ between TiN(001) electrodes", "series": ["A vacancy of O, in a stack of amorphous Al₂O₃ between TiN(001) electrodes, by its depth"], "model": "The clean cell has 300 atoms and an area of 116 Å², with sides of 10.8 and 10.8 Å. It repeats the electrode and the oxide with no vacuum, so it's a shorted capacitor with two interfaces, whose outer planes of metal are 17.5 Å apart. The electrode is 5 atomic planes of rock-salt TiN(001). It has r²SCAN's lattice. The oxide has its exact formula, with no further oxygen for the electrode. So thin a glass lies partly in layers along the electrodes. In r²SCAN this glass's bands lie about 0.6 eV lower in its middle than near its faces, which a charged defect feels, and which the given edges average out. The learned potential PET-MAD melted the oxide and cooled it over 19 ps to its bulk's density, with springs that kept the electrode whole and the layers from mixing. r²SCAN took one of 3 such stacks, in which less space charge was frozen than in the lowest, tried 14 local disturbances on it (none of the last round lowered it by over 0.06 eV), and relaxed its atoms and period. It is one model, and a real interface has many structures. A barrier comes from a straight line through the oxide's inner potentials, extended towards the metal, though in a glass they can bend. ", "method": "Plane-wave PAW DFT, with waves that fade out about a cutoff of 510 eV and end at 561, a shifted 2×2×1 k-mesh and 0.2 eV of Gaussian smearing, extrapolated to none. The meta-GGA r²SCAN and the screened hybrid HSE06 each relaxed all the atoms, and the meta-GGA LAK is a single point on r²SCAN's structures. Each functional's last run had a search for lower electronic states, and a free spin unless a note says otherwise. A hybrid gives the oxide the widest gap of these, and is the least suited to the metal. The learned potential PET-MAD relaxed 18 starts at this site. r²SCAN relaxed 4 of the resulting forms and the unrelaxed site, and then the lowest with its ions moved as for a higher and a lower charge. HSE06 began from r²SCAN's lowest, from any near rival of another charge, from the unrelaxed site, and with those moves if a level lay near the Fermi level. Before r²SCAN's lowest form was chosen, another learned potential relaxed 64 distortions of the best so far, which gave no new form to try. The lattice is the clean stack's. Every formation energy includes r²SCAN's step to a 4×4×1 mesh, which is +0.00 eV. The oxide's band edges are its bulk's in the same functional, lined up by the potential at its inner atoms. A glass's lie in the tails of its bands. The cell is neutral, so any charge on the defect comes from the electrodes, whose Fermi level sets it. Every value is for this cell's 8.6 × 10¹³ defects per cm², with no correction to a lone defect. Inside the oxide that density favours smaller charges, lowers a positive defect's levels and raises a negative one's. No value has vibrations or temperature.", "known_errors": "Against 10 measured barriers for electrons, in stacks with stoichiometric interfaces, HSE06 was 1.34 eV off on average (42% of their size), mostly too low. That failed our check, as it did no better between like cases than predicting no change. Against 8 measured barriers for electrons, in stacks with oxidised interfaces, HSE06 was 0.80 eV off on average (25% of their size), mostly too low. That failed our check, as it did no better between like cases than predicting no change. A defect's shift of the barrier had the measured sign in 9 of 9 cases in HSE06, as a median over sites, though 7 of those medians were under 0.1 eV. No formation energy or size of a shift was checked. Where this model's barriers differ from a real gate's, a defect inside the oxide can take another charge there, and its energy differs by about its charge times that. In r²SCAN, doubling the cell's area (at one k-point) lowered the formation energies of charged defects inside the oxide by 0.07 to 0.21 eV in HfO₂ (four cases, averaging 3.5% of their mean size) and by 0.4 to 0.5 eV in SiO₂ (three, 23%). It moved two in amorphous Al₂O₃ by −0.1 and +0.7 eV, the second of which had rebuilt the small cell's glass, and two at an interface by up to 0.06 eV. A harder search, from other random starts, agreed within 0.02 eV in 22 of 23 sampled cases, and lowered one O vacancy in a glass by 1.4 eV (23%). Both used only PET-MAD. Further starts from another learned potential lowered 5 of 50 cases by over 0.1 eV, by a median of 0.4 eV (19%) and up to 4.8, and the method says whether this case had those. No search annealed, so a lower form can still be missed, above all in a glass.", "notes": ["In HSE06, LAK and r²SCAN the program warned that some Bader basins are unstable, as they can be in a metal, so those atoms' charges are less sure."], "conventions": "A formation energy exchanges atoms with O₂ molecules. Edges and peaks count from the Fermi level, and the near atoms' places from the defect, with z rising through the oxide from interface 1 to 2. The barrier runs from the Fermi level to the oxide's conduction edge, and HSE06's is for its own relaxed stack. The bands' shift fades towards a far electrode because the two are shorted. A peak is one in the density of Kohn–Sham states on the oxide's atoms near the defect, between −5 and +2.8 eV, and isn't a charge transition level. An orbital of both spins that lay wholly on those atoms would count as two states. The defect's charge state counts from the clean site, and is inferred from the count of electrons, the spin and the electrode's gain of Bader electrons, where those agree. Other charge states are given if they were found within 0.7 eV in r²SCAN, or 0.35 in HSE06. The electrode's gain is a tenth to four fifths of the charge, since the oxide's polarisation offsets part of it, and its outer layer can take part. The energy of moving this site's O atom elsewhere is the vacancy's formation energy plus that of the O in its new place, in a separate cell with r²SCAN's structure, so the two don't interact. A negative scavenging energy means that the electrode's interior would take it. An O that is added at the interface often takes another's site and pushes that one along it or into the oxide, so its energy depends on this model's structure.", "the_site_in_the_clean_stack_in_r²SCAN": [{"atom": "O230", "bonds_angstrom": ["Al 1.74", "Al 1.75", "Al 2.13"], "bader_charge": -1.71}], "formation_energy_eV": {"HSE06": 5.75, "LAK": 5.99, "r²SCAN": 6.04}, "inferred_charge_state": {"HSE06": "0", "LAK": "0", "r²SCAN": "0"}, "scavenging_energies_eV": {"on an inner site of the electrode's N, which is pushed towards the interface or into it": {"HSE06": 5.52, "LAK": 5.57, "r²SCAN": 5.67}, "in a vacancy of N that the electrode already has": {"HSE06": 1.72, "LAK": 1.49, "r²SCAN": 1.43}}, "moving_its_O_to_the_nearer_interface_eV": {"HSE06": 1.5, "LAK": 1.31, "r²SCAN": 1.64}, "agreement_of_the_functionals": {"formation_energy": "the same sign in all, with a spread of 0.29 eV, or 5% of its mean size"}, "relaxed_structure": {"HSE06": {"bonds_angstrom": {"Al243": {"O186": 1.79, "O216": 1.86, "O245": 1.86, "Al278": 2.68}, "Al278": {"O280": 1.77, "O140": 1.82, "O208": 1.87, "Al243": 2.68}, "Al174": {"O140": 1.74, "O203": 1.76, "O184": 1.8, "O274": 1.82}}, "distances_across_the_vacancy_angstrom": {"Al278–Al174": {"now": 2.99, "clean": 2.76}, "Al243–Al278": {"now": 2.68, "clean": 3.11}, "Al243–Al174": {"now": 3.81, "clean": 3.54}}, "new_bonds_between_host_atoms_angstrom": {"Al243–Al278": 2.68}, "largest_move_of_a_host_atom_angstrom": {"within 5 Å": 0.33, "beyond": 0.08}, "near_atoms_angstrom": {"Al278": [-0.81, 1.23, 0.4], "Al243": [1.61, 0.23, -0.17], "O140": [-1.81, 0.18, 1.51], "Al174": [-1.33, -1.5, 1.5], "O203": [0.37, -1.83, 1.75], "O208": [-2.21, 1.52, -0.8], "O216": [2.05, 1.4, -1.54], "O184": [-1.88, -2.28, -0.04], "O186": [2.61, 0.86, 1.18], "O245": [2.61, -1.18, -0.87], "O280": [-0.43, 2.6, 1.45], "O277": [-0.83, -1.76, -2.37], "O228": [-0.31, 1.07, -3.08], "O275": [0.55, 0.7, 3.2], "Al144": [-2.54, -1.45, -1.58], "Al227": [0.95, -1.06, 3.23], "O201": [0.94, -3.42, -0.57], "O274": [-1.83, -2.35, 3.03]}}, "r²SCAN": {"bonds_angstrom": {"Al243": {"O186": 1.79, "O216": 1.86, "O245": 1.86, "Al278": 2.67}, "Al278": {"O280": 1.77, "O140": 1.82, "O208": 1.86, "Al243": 2.67}, "Al174": {"O140": 1.74, "O203": 1.76, "O184": 1.8, "O274": 1.82}}, "distances_across_the_vacancy_angstrom": {"Al278–Al174": {"now": 2.98, "clean": 2.74}, "Al243–Al278": {"now": 2.67, "clean": 3.1}, "Al243–Al174": {"now": 3.78, "clean": 3.49}}, "new_bonds_between_host_atoms_angstrom": {"Al243–Al278": 2.67}, "largest_move_of_a_host_atom_angstrom": {"within 5 Å": 0.36, "beyond": 0.09}}}, "electrons": {"HSE06": {"those_edges_as_the_layer_of_defects_shifts_them_eV": {"valence": -4.52, "conduction": 0.92}, "peaks_that_it_adds_in_that_gap": [{"eV": -2.5, "state": "filled", "states_on_the_near_atoms": 1.9, "mostly_on": ["Al243", "Al278"]}], "bader_electrons_gained_by_the_electrode": -0.02, "bader_charges": {"Al243": 1.81, "Al278": 1.77, "Al174": 2.56}, "their_changes_from_the_clean_stack": {"Al243": -0.76, "Al278": -0.8, "Al174": -0.01}, "spin_on_the_near_atoms_muB": 0.0, "shift_of_the_oxide's_bands_eV_by_distance_from_that_interface": {"4 Å": -0.01, "7 Å": 0.02, "10 Å": 0.02, "12 Å": 0.02, "14 Å": 0.01}}, "LAK": {"those_edges_as_the_layer_of_defects_shifts_them_eV": {"valence": -3.83, "conduction": 0.65}, "peaks_that_it_adds_in_that_gap": [{"eV": -2.25, "state": "filled", "states_on_the_near_atoms": 1.9, "mostly_on": ["Al243", "Al278"]}], "bader_electrons_gained_by_the_electrode": -0.03, "bader_charges": {"Al243": 1.81, "Al278": 1.77, "Al174": 2.58}, "their_changes_from_the_clean_stack": {"Al243": -0.79, "Al278": -0.81, "Al174": -0.01}, "spin_on_the_near_atoms_muB": 0.0, "shift_of_the_oxide's_bands_eV_by_distance_from_that_interface": {"4 Å": -0.01, "7 Å": 0.03, "10 Å": 0.03, "12 Å": 0.03, "14 Å": 0.02}}, "r²SCAN": {"those_edges_as_the_layer_of_defects_shifts_them_eV": {"valence": -3.7, "conduction": 0.68}, "peaks_that_it_adds_in_that_gap": [{"eV": -2.06, "state": "filled", "states_on_the_near_atoms": 1.9, "mostly_on": ["Al243", "Al278"]}], "bader_electrons_gained_by_the_electrode": -0.02, "bader_charges": {"Al243": 1.81, "Al278": 1.77, "Al174": 2.57}, "their_changes_from_the_clean_stack": {"Al278": -0.8, "Al174": -0.01}, "spin_on_the_near_atoms_muB": 0.0, "shift_of_the_oxide's_bands_eV_by_distance_from_that_interface": {"4 Å": -0.01, "7 Å": 0.03, "10 Å": 0.03, "12 Å": 0.03, "14 Å": 0.02}}}, "run_times": ["search of the defect's forms with the learned potential PET-MAD, 5 runs (299 to 301 atoms): 156 to 663 s each on 16 vCPUs (AMD EPYC).", "relaxation with r²SCAN, 20 runs (299 to 301 atoms): 76 to 1,793 s each on 16 vCPUs (AMD EPYC, AMD EPYC 9755, Intel Xeon).", "single point with r²SCAN, 9 runs (299 to 301 atoms): 273 to 1,715 s each on 16 vCPUs (AMD EPYC, Intel Xeon).", "relaxations with a learned potential, and not DFT, 5 runs (299 to 301 atoms): 8 to 16 s each on one shared H100.", "single point with r²SCAN, 3 runs (299 to 301 atoms): 14 to 41 s each on one H100.", "single point with HSE06, 5 runs (299 to 301 atoms): 177 to 377 s each on one H200.", "relaxation with HSE06 (300 atoms): 29 s on one H200.", "relaxation with HSE06, 2 runs (299 atoms): 30 to 46 s each on one H100.", "single point with HSE06, 2 runs (299 to 301 atoms): 228 to 281 s each on one H100.", "single point with LAK, 4 runs (299 to 301 atoms): 715 to 1,266 s each on 16 vCPUs (AMD EPYC, Intel Xeon).", "single point with LAK, 2 runs (299 to 301 atoms): 36 to 48 s each on one H100.", "survey of an interstitial's places with the learned potential PET-MAD, 2 runs (301 atoms): 205 to 239 s each on 16 vCPUs (AMD EPYC).", "single point with PBEsol, 4 runs (299 to 301 atoms): 400 to 991 s each on 16 vCPUs (AMD EPYC, Intel Xeon).", "relaxation with r²SCAN, 2 runs (300 to 301 atoms): 26 to 28 s each on one H100.", "single point with PBEsol (301 atoms): 41 s on one H100."]}